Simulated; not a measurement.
{"formula": "LuRh2", "space_group": "Fd-3m", "property": "the formation energy and the cohesive energy", "method": {"name": "the RPA on formation and cohesion, starting from the crystal as relaxed in r²SCAN", "program": "VASP 6.6.1", "as_run": ["VASP calculated the energy by the RPA, with exact exchange, on r²SCAN's orbitals, for the structure that r²SCAN relaxed, and moved no atom."], "by_quantity": ["formation energy, cohesive energy: RPA"], "in_general": "Exact exchange plus correlation in the random-phase approximation (RPA), on r²SCAN's orbitals, for the relaxed crystal, its elements and most free atoms, without vibrations. It takes metals and magnets. In our tests it missed 41 measured formation enthalpies by 0.05 eV per atom on average, and r²SCAN by 0.07. Twelve light insulators' cohesive energies were 0.1 to 0.4 eV per atom below the measurements in Goldzak et al. (2022). VASP gives the exchange and correlation energies. In a second check, our DFT code repeats them for the crystal and most elements, but no free atom. Our own scripts combine and extrapolate runs with several cutoffs, k-meshes, boxes and frozen cores.", "caveats": ["The error is judged from the changes with the k-mesh and from tests against a second program. The cohesive energy's error also has an allowance for the free atoms, which is largest, and partly a guess, for an open d shell. Both errors leave out the RPA's own error.", "The RPA's orbitals, r²SCAN's and not PBEsol's, were chosen here partly because they matched measured energies and volumes slightly better, in tests that may have included this crystal."]}, "notes": ["VASP calculated the energy by the RPA, with exact exchange, on r²SCAN's orbitals, for the structure that r²SCAN relaxed, and moved no atom.", "The error is judged from the changes with the k-mesh and from tests against a second program. The cohesive energy's error also has an allowance for the free atoms, which is largest, and partly a guess, for an open d shell. Both errors leave out the RPA's own error. The calculations went as far as 64 k-points for LuRh₂, with reduced cutoffs on the finest mesh."], "caution": "Some of these results are doubtful; see the notes after them.", "values": {"formation_energy_by_the_RPA_in_eV_per_atom": -0.7, "cohesive_energy_by_the_RPA_in_eV_per_atom": 5.82}, "structure": {"origin_choice": 2, "cell": {"a": 7.415}, "sites": [["Lu", "8a", 0.125, 0.125, 0.125], ["Rh", "16d", 0.5, 0.5, 0.5]], "relaxed_in": "r²SCAN", "starting_structure": "a measured one from the Crystallography Open Database"}, "notes_on_the_results": {"notes": ["Formation energy by the RPA: −0.70 ± 0.14 eV per atom, from hcp Lu (space group P6_3/mmc) and fcc Rh (space group Fm-3m), whose energies were found beforehand. VASP has no atomic dataset made for the empty states of Lu, and the error has a rough allowance for that. In our tests VASP's RPA bound LuS 0.27 eV per atom more weakly than is measured, where r²SCAN missed by 0.09, and it bound LuN and LuH₂ 0.13 and 0.08 more weakly than our DFT code's did. Solid Lu and Rh are as r²SCAN+rVV10 relaxed them.", "r²SCAN itself gives a formation energy of −0.790 eV per atom. From the RPA's forms of the elements, without the false moments that it gives metallic Lu, it would give about −0.80.", "Cohesive energy by the RPA: 5.82 ± 0.24 eV per atom, from free atoms, without zero-point motion. For comparison, it gives 4.1 ± 0.5 for hcp Lu and 5.7 ± 0.3 for fcc Rh, in eV per atom.", "r²SCAN itself gives a cohesive energy of 5.86 eV per atom. All of these leave out spin–orbit coupling, which lowers a free atom of Lu, whose shell is open. That alone would make a measured cohesive energy lower."], "on_the_method": {"caveats": ["VASP has no atomic dataset made for the empty states of Lu, and the error has a rough allowance for that. In our tests VASP's RPA bound LuS 0.27 eV per atom more weakly than is measured, where r²SCAN missed by 0.09, and it bound LuN and LuH₂ 0.13 and 0.08 more weakly than our DFT code's did."], "uncertainty_of_the_calculation": {"formation energy": "0.14 eV per atom", "cohesive energy": "0.24 eV per atom"}}}, "run_times": {"this_calculation": ["Choice of k-meshes: 1 s on 4 vCPUs (AMD EPYC).", "VASP, r²SCAN ground state (6 atoms, 12×12×12 k-mesh): 3.6 min on 16 vCPUs (AMD EPYC).", "VASP, RPA@r²SCAN total energy with its ground state (6 atoms, 3×3×3 k-mesh, 540 eV cutoff, all bands, 360 eV response cutoff): 87 min on 32 vCPUs (AMD EPYC).", "VASP, RPA@r²SCAN total energy at reduced cutoffs with its ground state, 2 runs (6 atoms, 400 eV cutoff, bands to 211 eV, 144 eV response cutoff): 7.6 min (3×3×3 k-mesh) and 8.0 min (32 k-points) on 16 vCPUs (AMD EPYC).", "VASP, RPA@r²SCAN total energy at reduced cutoffs with its ground state (6 atoms, 4×4×4 k-mesh, 400 eV cutoff, bands to 211 eV, 144 eV response cutoff): 14 min on 32 vCPUs (Intel Xeon).", "Together these used 59 vCPU-hours."]}}